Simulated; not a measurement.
{"formula": "BaPd3Si2", "space_group": "P6/mmm", "property": "electric field gradients and quadrupole couplings", "method": {"name": "r²SCAN", "program": "our DFT code", "known_error": "In our tests on 74 crystals, 83 quadrupole couplings of various elements lay typically 10% from the measured ones, and within 25% four times in five, though small ones can be far off."}, "notes": ["The gradients are for atoms at rest. Vzz is the tensor's principal value of largest size. A coupling is the size of eQVzz/h, for the isotope's tabulated quadrupole moment Q (Stone, IAEA, INDC(NDS)-0833, 2021).", "The gradient at Pd is what is left of large parts that cancel. In our repeats of gradients over 0.3 × 10²¹ V/m² that passed our other checks, our DFT code's and VASP's sizes differed by over a quarter at 3 of 36 sites of Pd and 12 of 55 of Pt."], "caution": "Some of these results are doubtful; see the notes after them.", "values": {"sites": {"Ba": {"Vzz_1e21_V_per_m2": 26.4, "asymmetry": 0.0, "Vzz_axis": "along c (towards a neighbouring Ba)", "isotope": "137Ba", "quadrupole_coupling_size_MHz": 151, "highest_NQR_line_MHz": 75.3}, "Pd": {"Vzz_1e21_V_per_m2": 2.38, "asymmetry": 0.52, "isotope": "105Pd", "quadrupole_coupling_size_MHz": 37.9, "highest_NQR_line_MHz": 10.9}, "Si": {"Vzz_1e21_V_per_m2": -1.15, "asymmetry": 0.0}}}, "structure": {"cell": {"a": 6.069, "c": 3.537}, "sites": [["Ba", "1a", 0, 0, 0], ["Pd", "3g", 0.5, 0, 0.5], ["Si", "2c", "1/3", "2/3", 0]], "relaxed_in": "r²SCAN", "starting_structure": "a calculated one from the Alexandria database"}, "ground_state": {"method": "r²SCAN", "program": "our DFT code", "energy_above_hull_meV_per_atom": 88, "magnetic_order": "none"}, "notes_on_the_results": {"notes": ["At Pd and Si, a coarser mesh of k-points may change the gradient by up to a quarter, or by 0.04 × 10²¹ V/m² where it is small."]}, "run_times": {"this_property": ["Our DFT code, r²SCAN single point with electric field gradients (6 atoms, 4,508 k-points): 8 s on 16 vCPUs (Intel Xeon).", "Our DFT code, r²SCAN single point with electric field gradients (6 atoms, 2,178 k-points): 35 s on 4 vCPUs (Intel Xeon).", "Together these used 4.5 vCPU-minutes."]}}